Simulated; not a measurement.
{"formula": "Nd3RuO7", "space_group": "Amm2", "property": "relaxed structure and formation energy", "method": {"name": "r²SCAN", "program": "our DFT code", "known_error": "On compounds of trivalent lanthanides with 4f in the core in our tests, it missed measured volumes by 1.5% and five formation enthalpies by 0.1 eV per atom on average. Its competing phases and elements may have used any of our builds. Put on one zero, their energies agreed within 0.13 meV per atom in nine of ten, but about one magnetic run in fifty ended in another state."}, "notes": ["The hull is built from a list of measured and predicted phases of these elements, in the same method. Most of those were relaxed by a learned potential and then loosely by DFT, which in a few left the potential's cell as it was.", "A label such as Nd1 counts that element's sites, in the structure's order.", "The formation energy is relative to double hcp Nd, hcp Ru and O₂ molecules.", "Nd is calculated as trivalent, with its 4f electrons held in the core, so their moment and levels are left out. Its PAW file is pslibrary's, regenerated with an added f projector that was set by agreement with VASP.", "Holding 4f in the core leaves false steps in formation energy from one lanthanide to the next. In our tests against measurement, and relative to La₂O₃, the sesquioxides in plain r²SCAN are bound too weakly by 0.4 eV for each Pr, 0.25 for Nd and 0.1 for Sm, and too strongly by up to 0.1 for Tb to Er and 0.2 for Tm. Gd's and Lu's, with 4f in the valence, are 0.15 and 0.2 too weak on that scale. The steps are smaller in alloys. The energy above the hull mostly cancels these steps. A frozen 4f shell overstates the lanthanides' contraction. In our r²SCAN tests against measured cells, insulators' volumes were typically 2% too large with Pr or Nd and 1 to 2% too small with Dy to Tm, against 0.5% too large with Y, La or Lu.", "Its gap is called direct or indirect in the zone of the magnetic cell, which is 4 times as large as the crystal's primitive cell and folds its bands.", "The calculation leaves out spin–orbit coupling, which is strong on Ru, and can change or remove the moments, and with them the order and any gap.", "r²SCAN can choose the wrong magnetic order, or give one to a crystal that really has none."], "caution": "Some of these results are doubtful; see the notes after them.", "structure": {"cell": {"a": 7.514, "b": 10.921, "c": 7.505}, "sites": [["Nd", "4c", 0.2475, 0, 0], ["Nd", "4d", 0, 0.2184, 0.3386], ["Nd", "4e", 0.5, 0.2252, 0.7235], ["Ru", "4c", 0.2515, 0, 0.5347], ["O", "2a", 0, 0, 0.4583], ["O", "2b", 0.5, 0, 0.6216], ["O", "4d", 0, 0.1331, 0.0582], ["O", "4e", 0.5, 0.1308, 0.0027], ["O", "8f", 0.2111, 0.1248, 0.7229], ["O", "8f", 0.2934, 0.127, 0.3628]], "relaxed_in": "r²SCAN", "before_relaxation": {"source": "a calculated one from the Materials Project", "space_group": "P2_1/m", "cell": {"a": 7.509, "b": 7.61, "c": 10.972, "beta": 90.14}, "sites": [["Nd", "2a", 0, 0, 0], ["Nd", "2d", 0.5, 0, 0.5], ["Nd", "2e", 0.191, 0.25, 0.276], ["Nd", "2e", 0.1989, 0.25, 0.7181], ["Nd", "2e", 0.6925, 0.25, 0.2249], ["Nd", "2e", 0.6963, 0.25, 0.782], ["Ru", "2b", 0.5, 0, 0], ["Ru", "2c", 0, 0, 0.5], ["O", "2e", 0.0837, 0.25, 0.4962], ["O", "2e", 0.4678, 0.25, 0.3671], ["O", "2e", 0.4812, 0.25, 0.6306], ["O", "2e", 0.5819, 0.25, 0.0059], ["O", "2e", 0.9666, 0.25, 0.131], ["O", "2e", 0.9827, 0.25, 0.8676], ["O", "4f", 0.1785, 0.5401, 0.3705], ["O", "4f", 0.1915, 0.5386, 0.6221], ["O", "4f", 0.2987, 0.0368, 0.116], ["O", "4f", 0.3351, 0.0428, 0.8637]]}}, "values": {"formation_energy_eV_per_atom": -2.917, "energy_above_hull_meV_per_atom": 0, "band_gap_eV": 1.25, "gap_is_direct": true, "least_direct_gap_eV": 1.25, "density_g_per_cm3": 6.97, "volume_Å3_per_atom": 14.0, "magnetic_order_without_4f_moments": "antiferromagnetic", "kind_of_order_is_decided_in_this_method": true, "net_moment_without_4f_moments_μB_per_formula_unit": 0.0, "dimensions_of_bonding": 3, "is_polar": true, "nearest_neighbours_Å": {"Ru–O": 1.92, "Nd–O": 2.28}, "neighbours": {"Nd1": "8 O (6 at 2.37 to 2.50 and 2 at 3.07 Å) [1 more O at 3.41 Å]", "Nd2 and Nd3": "7 O at 2.28 to 2.58 Å [distorted NdO₇ pentagonal bipyramid; more O from 3.30 Å]", "Ru": "6 O at 1.92 to 1.99 Å [RuO₆ octahedron, angles 85 to 94°]", "O1 and O2": "2 Ru at 1.97 to 1.98 Å (141 to 146° apart) and 2 Nd at 2.55 to 2.58 Å", "O3 and O4": "4 Nd at 2.28 to 2.40 Å", "O5": "1 Ru at 1.99 Å and 3 Nd (1 at 2.43, 1 at 2.49 and 1 at 2.50 Å)", "O6": "1 Ru at 1.92 Å and 3 Nd (1 at 2.43, 1 at 2.47 and 1 at 3.07 Å)"}, "shortest_distances_of_other_pairs_Å": {"Nd–Ru": 3.38, "Nd–Nd": 3.72, "Ru–Ru": 3.73}, "lowest_mixture_of_other_formulas": [{"formula": "Nd5Ru2O12", "space_group": "C2/m", "share_of_atoms": 0.864, "formation_energy_eV_per_atom": -2.882, "structure_is_by_analogy": true}, {"formula": "Nd2O2(O2)", "space_group": "C2/m", "share_of_atoms": 0.136, "formation_energy_eV_per_atom": -3.077, "structure_is_from": "the Materials Project"}], "energy_above_that_mixture_meV_per_atom": -8}, "notes_on_the_results": {"notes": ["DFT reaches this structure both by itself and after a learned potential has taken the relaxation's first steps. No distortion of lower symmetry was looked for, except any that an order of spins or orbitals brings, so the crystal may be unstable against one.", "The crystal's relaxation began in space group P2_1/m with 44 atoms in the primitive cell, and didn't keep that symmetry, though it ended within 0.03 Å of some that it had lacked.", "Through its 8 O, Nd1 shares edges with 10 Nd and 2 Ru. Through their 7 O, Nd2 and Nd3 each share edges with 6 Nd and 2 Ru, and corners with 3 Nd and 2 Ru. Through its 6 O, Ru shares edges with 6 Nd, and corners with 4 Nd and 2 Ru (Ru–O–Ru 141 to 146°).", "Another structure of this formula, one from the Materials Project in space group Cmcm, lies 1 meV per atom above the crystal, which counts as a tie, and has nearly the same volume.", "Without a U, the gap in r²SCAN of a compound with moments on an open d shell can be several times too narrow."]}, "run_times": {"relaxation_and_ground_state": ["The learned potential PET-OMat, first guess at the structure, which DFT may not use (44 atoms): 9 s on 4 vCPUs (Intel Xeon).", "Our DFT code, r²SCAN single point, 26 runs: from 8 s (44 atoms, 36 k-points, light settings) to 2.4 min (88 atoms, 16 k-points, spin-polarised, light settings) on 16 vCPUs, summing to 22 min.", "Our DFT code, r²SCAN relaxation, 13 runs (spin-polarised): from 30 s (44 atoms, 18 k-points, 5 steps) to 7.4 min (88 atoms, 12 k-points, 10 steps) on 16 vCPUs, summing to 28 min.", "Our DFT code, r²SCAN single point with band energies, 2 runs (88 atoms, 32 k-points, spin-polarised): 4.3 min (bands at 24 k-points) and 6.4 min (bands at 51 k-points) on 16 vCPUs.", "Together these used 16 vCPU-hours."]}}